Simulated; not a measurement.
{"formula": "BaPaZnP3", "space_group": "P2_1/m", "property": "effective masses", "method": {"name": "r²SCAN+rVV10 without spin–orbit coupling or phonons, as the bare bands' conductivity masses, averaged over each edge's carriers at 300 K", "program": "The DFT code and BoltzTraP2 26.3.1"}, "notes": ["A carrier's mass is the harmonic mean over directions.", "The distance to the next band is the least at one k-point, among the states within 0.1 eV of the edge.", "In reality an actinide's 5f bands are much changed by spin–orbit coupling and by correlation, which are left out, so the figures for any edge that is made of them are only a rough guide.", "Coordinates of k are in the reciprocal axes of the conventional cell.", "The remaining notes are on the crystal's structure and ground state.", "Few compounds of Pa have been made, so a missing competing phase is likelier than usual."], "caution": "Some of these results are doubtful; see the notes after them.", "values": {"electron_mass_mₑ": 0.79, "electron_masses_by_direction_mₑ": {"at 12° from a": 0.58, "along b": 0.68, "at 12° from the normal to the ab plane": 1.7}, "electron_density_of_states_mass_mₑ": 0.75, "effective_density_of_conduction_states_at_300_K_per_cm3": 1.6e+19, "conduction_bottom_at": "Γ", "distance_to_the_next_conduction_band_eV": 0.12, "hole_mass_mₑ": 3.7, "hole_masses_by_direction_mₑ": {"at 5° from the normal to the ab plane": 3.1, "along b": 3.7, "at 5° from a": 4.5}, "hole_density_of_states_mass_mₑ": 4.0, "effective_density_of_valence_states_at_300_K_per_cm3": 2e+20, "valence_top_at": "zone-boundary point k = (0.5, 0, 0)", "distance_to_the_next_valence_band_eV": 0.07}, "structure": {"cell": {"a": 8.622, "b": 4.094, "c": 9.109, "beta": 105.5}, "sites": [["Ba", "2e", 0.1992, 0.25, 0.242], ["Pa", "2e", 0.6766, 0.25, 0.1583], ["Zn", "2e", 0.0856, 0.25, 0.5975], ["P", "2e", 0.1183, 0.25, 0.8653], ["P", "2e", 0.5398, 0.25, 0.8465], ["P", "2e", 0.793, 0.25, 0.4713]], "relaxed_in": "r²SCAN+rVV10", "starting_structure": "a calculated one from the Alexandria database"}, "ground_state": {"method": "r²SCAN+rVV10", "program": "dft", "energy_above_hull_meV_per_atom": 29, "magnetic_order": "none"}, "notes_on_the_results": {"notes": ["The remaining notes are on the crystal's structure and ground state.", "At its size, the gap in r²SCAN+rVV10 is typically 20 to 40% too narrow, by our tests, and can be under half the real one."], "on_the_method": {"known_error": "We have no test on bands as narrow as its holes', whose masses depend strongly on the functional, and whose real carriers often hop as small polarons."}}, "run_times": {"this_property": ["r²SCAN+rVV10 single point with band energies, 5 runs (12 atoms, 36 k-points): from 7 s (bands at 52 k-points) to 17 s (bands at 320 k-points) on 16 vCPUs (Intel Xeon), summing to 65 s.", "r²SCAN+rVV10 single point with band energies (12 atoms, 36 k-points, bands at 8 k-points): 17 s on 4 vCPUs (Intel Xeon).", "BoltzTraP2, band interpolation and Boltzmann transport (12 atoms, 9 bands, 567 irreducible k-points): 17 s on 4 vCPUs (AMD EPYC).", "Together these used 20 vCPU-minutes."]}}